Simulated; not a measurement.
{"formula": "Mg(CH2N5)2·4H2O", "space_group": "P-1", "property": "effective masses", "method": {"name": "r²SCAN+rVV10 without spin–orbit coupling or phonons, as the bare bands' conductivity masses, averaged over each edge's carriers at 300 K", "program": "The DFT code and BoltzTraP2 26.3.1"}, "notes": ["A carrier's mass is the harmonic mean over directions.", "The distance to the next band is the least at one k-point, among the states within 0.1 eV of the edge.", "Values are capped at 50 mₑ. A heavier mass is only rough, and the interpolation's noise can make it far too light.", "Coordinates of k are in the reciprocal axes of the conventional cell.", "The remaining notes are on the crystal's structure and ground state.", "In a crystal of molecules, the gap in r²SCAN+rVV10 was typically 35 to 45% narrower than by G₀W₀ in our tests."], "values": {"electron_mass_mₑ": 4.3, "electron_masses_by_direction_mₑ": {"at 20° from the normal to the ab plane": 2.5, "at 12° from [110]": 5.1, "at 11° from [1−1−1]": 12}, "electron_density_of_states_mass_mₑ": 6.5, "effective_density_of_conduction_states_at_300_K_per_cm3": 4.2e+20, "conduction_bottom_at": "near k = (−0.28, 0.37, 0.37)", "distance_to_the_next_conduction_band_eV": 0.42, "hole_mass_mₑ": 6.0, "hole_masses_by_direction_mₑ": {"at 6° from c": 2.4, "at 28° from a": 16, "at 8° from the normal to the ac plane": "over 50"}, "hole_density_of_states_mass_mₑ": 8.5, "effective_density_of_valence_states_at_300_K_per_cm3": 6.2e+20, "valence_top_at": "zone-boundary point k = (−0.5, 0.5, 0.5)", "distance_to_the_next_valence_band_eV": 0.2}, "structure": {"cell": {"a": 5.857, "b": 7.367, "c": 7.061, "alpha": 105.92, "beta": 110.98, "gamma": 107.17}, "sites": [["Mg", "1a", 0, 0, 0], ["C", "2i", 0.0298, 0.4323, 0.6957], ["O", "2i", 0.2834, 0.0297, 0.2959], ["O", "2i", 0.2868, 0.1038, 0.9015], ["N", "2i", 0.0443, 0.3179, 0.1502], ["N", "2i", 0.1549, 0.637, 0.8294], ["N", "2i", 0.1554, 0.3148, 0.6334], ["N", "2i", 0.2361, 0.6481, 0.364], ["N", "2i", 0.2745, 0.4851, 0.2639], ["H", "2i", 0.0365, 0.1971, 0.4763], ["H", "2i", 0.2455, 0.1827, 0.8116], ["H", "2i", 0.2927, 0.9019, 0.3036], ["H", "2i", 0.3446, 0.4039, 0.6594], ["H", "2i", 0.4653, 0.147, 0.4083], ["H", "2i", 0.4851, 0.182, 0.0041]], "relaxed_in": "r²SCAN+rVV10", "starting_structure": "a calculated one from the Materials Cloud three-dimensional crystals database, as copied in the data set Massive Atomic Diversity"}, "ground_state": {"method": "r²SCAN+rVV10", "program": "dft", "energy_above_hull_meV_per_atom": 137, "magnetic_order": "none"}, "notes_on_the_results": {"notes": ["The conduction band comes within 0.02 eV of its bottom at the zone-boundary point k = (−0.5, 0.5, 0.5) too.", "Holes, whose edge lies at the zone-boundary point k = (−0.5, 0.5, 0.5): 2.36 mₑ at 6° from c, 16.4 at 28° from a and 69 at 8° from the normal to the ac plane, with a harmonic mean of 6.01. Their density-of-states mass, with all bands and valleys, is 8.52 mₑ. At the edge's own wavevector, the next band lies 0.35 eV lower. Among the states within 0.1 eV of the edge, that vertical distance falls to about 0.20 eV."], "on_the_method": {"known_error": "We have no test on crystals of molecules or on bands as narrow as its electrons' and holes', whose masses depend strongly on the functional, and whose real carriers often hop as small polarons."}}, "run_times": {"this_property": ["r²SCAN+rVV10 single point with band energies, 5 runs (29 atoms, 36 k-points): from 6 s (bands at 1 k-point) to 24 s (bands at 297 k-points) on 16 vCPUs, summing to 72 s.", "BoltzTraP2, band interpolation and Boltzmann transport (29 atoms, 4 bands, 387 irreducible k-points): 4 s on 4 vCPUs (Intel Xeon).", "Together these used 19 vCPU-minutes."]}}